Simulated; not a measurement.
{"formula": "Cu2ZnIn2S5", "space_group": "Cm", "property": "Seebeck coefficient against doping and temperature", "of": {"carriers": "electrons"}, "method": {"name": "Boltzmann equation at a constant relaxation time, on HSE06's bands with spin–orbit coupling, as our own script fitted them to its levels and r²SCAN's", "program": "The DFT code and BoltzTraP2 26.3.1", "known_error": "In our tests on 16 doped crystals with gaps under 1 eV in r²SCAN, it missed 66 measured coefficients by 20 μV/K in the median, and nine in ten by under 70. Our checks add no k-points between the lines that a note describes, so a value can occasionally be off by several times what they show, above all where many bands cross near an edge, as in a supercell."}, "notes": ["Each mass is that of one parabolic band with as many electrons and the same conductivity or Seebeck coefficient.", "The values without an axis are for grains of all orientations side by side. In so low a symmetry the axes are the conductivity's principal ones, which are found anew at each doping and temperature.", "While one sign of carrier conducts, the coefficient depends on how the relaxation time changes with energy, and not on its length. The second set of values has scattering in proportion to the density of states, which in doped crystals missed measurements by more, nearly always falling short, and sometimes had the wrong sign.", "The highest power factor is sought among the dopings of 10¹⁷ to 10²¹ per cm³ that give the coefficient the carriers' own sign, and leave the Fermi level within 0.5 eV of the gap.", "Doping only moves the Fermi level in the static crystal's bands, which is crude at 10²¹ per cm³. Phonon drag and polarons are left out, and whether the crystal can be so doped or so heated isn't calculated.", "The remaining notes are on the crystal's structure and ground state.", "r²SCAN puts Cu's and Ag's filled d levels too high, so such a compound's gap is typically 0.6 to 1.1 eV too narrow, and can close."], "caution": "Some of these results are doubtful; see the notes after them.", "values": {"net_doping_per_cm3": [1e+18, 1e+19, 1e+20, 1e+21], "seebeck_coefficient_microvolt_per_K": {"300 K": [-266, -102, -28, null], "600 K": [-358, -174, -56, null], "900 K": [-415, -226, -83, null]}, "seebeck_coefficient_with_scattering_by_density_of_states_microvolt_per_K": {"300 K": [-217, -64, -7, null], "600 K": [-301, -121, -16, null], "900 K": [-352, -164, -29, null]}, "seebeck_coefficient_by_axis_microvolt_per_K": {"best conducting": {"300 K": [-265, -101, -28, null], "600 K": [-357, -173, -56, null], "900 K": [-414, -225, -83, null]}, "second": {"300 K": [-266, -103, -29, null], "600 K": [-359, -176, -58, null], "900 K": [-417, -228, -87, null]}, "third": {"300 K": [-266, -102, -28, null], "600 K": [-357, -174, -55, null], "900 K": [-414, -224, -80, null]}}, "conductivity_over_relaxation_time_1e18_per_ohm_m_s": {"300 K": [0.16, 1.5, 10, null], "600 K": [0.14, 1.4, 10, null], "900 K": [0.13, 1.3, 9.8, null]}, "conductivity_over_relaxation_time_by_axis_1e18_per_ohm_m_s": {"best conducting": {"300 K": [0.17, 1.6, 11, null], "600 K": [0.15, 1.5, 11, null], "900 K": [0.14, 1.3, 10, null]}, "second": {"300 K": [0.16, 1.5, 11, null], "600 K": [0.14, 1.4, 10, null], "900 K": [0.13, 1.3, 10, null]}, "third": {"300 K": [0.15, 1.4, 9.9, null], "600 K": [0.14, 1.3, 9.6, null], "900 K": [0.13, 1.2, 9.2, null]}}, "undoped_seebeck_coefficient_microvolt_per_K": {"600 K": -597, "900 K": -418}, "undoped_seebeck_coefficient_with_scattering_by_density_of_states_microvolt_per_K": {"600 K": -962, "900 K": -644}, "undoped_seebeck_coefficient_by_axis_microvolt_per_K": {"best conducting": {"600 K": -193, "900 K": -153}, "second": {"600 K": -770, "900 K": -526}, "third": {"600 K": -1035, "900 K": -699}}, "undoped_conductivity_over_relaxation_time_1e18_per_ohm_m_s": {"600 K": 5.9e-05, "900 K": 0.0043}, "undoped_conductivity_over_relaxation_time_by_axis_1e18_per_ohm_m_s": {"best conducting": {"600 K": 7.5e-05, "900 K": 0.0053}, "second": {"600 K": 5.7e-05, "900 K": 0.0042}, "third": {"600 K": 4.6e-05, "900 K": 0.0034}}, "undoped_carriers_of_each_sign_per_cm3": {"600 K": 330000000000000.0, "900 K": 2.6e+16}, "fermi_level_above_the_conduction_band_bottom_eV": {"300 K": [-0.01, 0.09, 0.37, null], "600 K": [-0.08, 0.06, 0.36, null], "900 K": [-0.18, 0.02, 0.34, null]}, "conductivity_mass_in_electron_masses": {"300 K": [0.18, 0.19, 0.27, null], "600 K": [0.19, 0.2, 0.28, null], "900 K": [0.21, 0.22, 0.29, null]}, "seebeck_mass_in_electron_masses": {"300 K": [0.17, 0.17, 0.2, null], "600 K": [0.17, 0.18, 0.21, null], "900 K": [0.18, 0.18, 0.21, null]}, "highest_power_factor_over_relaxation_time_1e10_W_per_m_K2_s": {"300 K": 1.6, "600 K": 4.3, "900 K": 7.7}, "doping_at_that_power_factor_per_cm3": {"300 K": 6e+18, "600 K": 2e+19, "900 K": 4e+19}, "seebeck_coefficient_at_that_power_factor_microvolt_per_K": {"300 K": -136, "600 K": -133, "900 K": -137}, "gap_of_these_bands_eV": 1.17}, "structure": {"cell": {"a": 20.263, "b": 3.91, "c": 5.477, "beta": 105.68}, "sites": [["Cu", "2a", 0, 0, 0], ["Cu", "2a", 0.1998, 0, 0.2017], ["Zn", "2a", 0.4062, 0, 0.4154], ["In", "2a", 0.5965, 0, 0.6031], ["In", "2a", 0.8025, 0, 0.8183], ["S", "2a", 0.1005, 0, 0.3269], ["S", "2a", 0.3004, 0, 0.5311], ["S", "2a", 0.4963, 0, 0.7749], ["S", "2a", 0.7001, 0, 0.98], ["S", "2a", 0.9073, 0, 0.1755]], "relaxed_in": "r²SCAN", "starting_structure": "a calculated one from the Materials Project"}, "ground_state": {"method": "r²SCAN", "program": "dft", "energy_above_hull_meV_per_atom": 12, "magnetic_order": "none"}, "notes_on_the_results": {"notes": ["The bands are r²SCAN's, corrected by a fit to HSE06's own levels at 48 k-points. Near the edges the fit misses a point that is left out of it by about 3 meV, on average.", "The bands have a gap of 1.17 eV, against a gap of 0.31 eV in r²SCAN with spin–orbit coupling.", "Within 0.3 eV of their bottom, the conduction bands have minima at Γ (one valley).", "The sums count the calculated bands' states within 1.2 eV of the band edges, with BoltzTraP2's limit on the Fermi function's argument (fd._FD_XMAX) set to 60. For the second set, our script finds the mean squared velocity at each energy in bins of 0.005 meV, on up to eight randomly shifted k-meshes.", "BoltzTraP2 interpolated the bands from 910 k-points that symmetry leaves distinct, and misses further points near the edges by about 1 meV. The crystal's lattice planes lie up to 9.8 Å apart, so each k-point near a band edge was put on a line of 16 across the zone, at right angles to those planes. As a check, the sums were repeated with lines of half as many, and with a Fourier series that is smoother from one line to the next, each time with other random shifts. That changes the given tables of Seebeck coefficients and conductivities by 1% or less, with a coefficient's size taken as at least 86 μV/K and at most 500.", "The undoped values hang on the gap, and the coefficient above all on the assumption that electrons and holes have the same relaxation time. At 600 and 900 K they hold only for a perfect crystal, since a real one's defects can outnumber so few carriers. At 300 K so few carriers cross the gap that they aren't given.", "A null Seebeck coefficient at one doping is where the Fermi level would lie over 0.5 eV beyond the gap, which wasn't calculated."]}, "run_times": {"this_property": ["r²SCAN+SOC single point with band energies, 11 runs (10 atoms, 100 k-points): from 24 s (bands at 6 k-points) to 1.8 min (bands at 123 k-points) on 16 vCPUs, summing to 10 min.", "Gaussian-process model of a hybrid's correction to the bands, 3 runs: 2 to 3 s each on 4 vCPUs (Intel Xeon), summing to 7 s.", "HSE06+SOC single point with band energies, 2 runs (10 atoms, 15 k-points, light settings): 4.9 min (bands at 19 k-points) and 5.0 min (bands at 23 k-points) on 16 vCPUs.", "BoltzTraP2, band interpolation and Boltzmann transport, 3 runs (10 atoms, 12 bands): from 47 s to 73 s (both of those: 910 irreducible k-points) on 4 vCPUs (Intel Xeon), summing to 3.1 min.", "BoltzTraP2, band interpolation and search for valleys (10 atoms, 12 bands, 300 irreducible k-points): 25 s on 4 vCPUs (Intel Xeon).", "Together these used 5.6 vCPU-hours."]}}